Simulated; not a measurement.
{"formula": "Li5HgCd4", "space_group": "P4/mmm", "property": "electric field gradients and quadrupole couplings", "method": {"name": "r²SCAN", "program": "dft", "known_error": "These runs use's own PAW data, which differ from the ground state's."}, "notes": ["The gradients are for atoms at rest. Vzz is the tensor's principal value of largest size. A coupling is the size of eQVzz/h, for the isotope's tabulated quadrupole moment Q (Stone, IAEA, INDC(NDS)-0833, 2021). A site's number counts its element's sites in the structure's order.", "Spin–orbit coupling is left out, which can move the gradients at and beside Hg. In our tests it moved some heavy elements' by next to nothing, and Bi's in Bi₂Se₃ by over half.", "We haven't compared a gradient at Hg with measurement, so the known error doesn't cover it."], "values": {"sites": {"Li1": {"Vzz_1e21_V_per_m2": 0.0}, "Li2": {"Vzz_1e21_V_per_m2": 0.0}, "Li3": {"Vzz_1e21_V_per_m2": 0.0}, "Hg": {"Vzz_1e21_V_per_m2": -5.68, "asymmetry": 0.0, "Vzz_axis": "along c", "isotope": "201Hg", "quadrupole_coupling_size_MHz": 53.1, "highest_NQR_line_MHz": 26.6}, "Cd1": {"Vzz_1e21_V_per_m2": null}, "Cd2": {"Vzz_1e21_V_per_m2": 0.6, "asymmetry": 0.0}}}, "structure": {"cell": {"a": 3.312, "c": 16.239}, "sites": [["Li", "1a", 0, 0, 0], ["Li", "2g", 0, 0, 0.2012], ["Li", "2g", 0, 0, 0.4041], ["Hg", "1d", 0.5, 0.5, 0.5], ["Cd", "2h", 0.5, 0.5, 0.1], ["Cd", "2h", 0.5, 0.5, 0.3011]], "relaxed_in": "r²SCAN", "starting_structure": "a calculated one from the Alexandria database"}, "ground_state": {"method": "r²SCAN", "program": "dft", "energy_above_hull_meV_per_atom": 16, "magnetic_order": "none"}, "notes_on_the_results": {"notes": ["In 10²¹ V/m², Vzz comes out as −0.05 (asymmetry 0.00) at Cd1. That isn't given as a value, since it changes much with the k-points.", "At Li1, Li2 and Li3, Vzz is under 0.005 in size, and is counted as zero.", "At Cd2, a coarser mesh of k-points may change the gradient by up to a quarter, or by 0.04 × 10²¹ V/m² where it is small."]}, "run_times": {"this_property": ["r²SCAN single point with electric field gradients (10 atoms, 2,352 k-points): 55 s on 4 vCPUs (Intel Xeon).", "r²SCAN single point with electric field gradients on a coarser k-mesh as a check (10 atoms, 1,024 k-points): 31 s on 4 vCPUs (Intel Xeon).", "Together these used 5.7 vCPU-minutes."]}}